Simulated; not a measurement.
{"formula": "C6H6OS4", "space_group": "Cc", "property": "refractive index and optical absorption", "method": {"name": "r²SCAN+rVV10 by independent particles, moved to HSE06's gap, without excitons, local fields, phonons or spin–orbit coupling", "program": "dft", "known_error": "In our tests on three crystals of molecules or rare-gas atoms the refractive index was 6 to 9% too high, partly because their relaxed cells are denser than the measured ones."}, "notes": ["Local fields, which are strong in a molecule or a molecular ion, would lower the index most along its bonds, and can halve the birefringence, though they hardly changed a carbonate's.", "The onsets rest on HSE06's gap, which is too narrow in such crystals, and leave out excitons, which lower a real edge and so take back much of that error, or reverse it. In our two tests, that gap lay 0.3 and 0.4 eV above the measured edge of absorption.", "Coordinates of k are in the reciprocal axes of the conventional cell.", "The remaining notes are on the crystal's structure and ground state.", "In a crystal of molecules, the gap in r²SCAN+rVV10 was typically 35 to 45% narrower than by G₀W₀ in our tests."], "structure": {"cell": {"a": 16.194, "b": 4.308, "c": 12.944, "beta": 108.88}, "sites": [["C", "4a", 0, 0.0837, 0], ["C", "4a", 0.1338, 0.2099, 0.6383], ["C", "4a", 0.1568, 0.1637, 0.5476], ["C", "4a", 0.295, 0.1943, 0.8084], ["C", "4a", 0.3366, 0.0897, 0.6368], ["C", "4a", 0.3615, 0.2351, 0.7496], ["H", "4a", 0.2779, 0.0488, 0.3126], ["H", "4a", 0.3143, 0.1494, 0.1369], ["H", "4a", 0.3212, 0.2815, 0.8919], ["H", "4a", 0.3779, 0.4804, 0.7468], ["H", "4a", 0.3919, 0.0889, 0.6061], ["H", "4a", 0.4212, 0.1187, 0.8001], ["O", "4a", 0.4308, 0.2888, 0.4557], ["S", "4a", 0.0326, 0.0634, 0.6354], ["S", "4a", 0.0827, 0.0345, 0.9396], ["S", "4a", 0.1934, 0.4122, 0.7555], ["S", "4a", 0.253, 0.2881, 0.5276]], "relaxed_in": "r²SCAN+rVV10", "starting_structure": "a measured one from the Crystallography Open Database"}, "values": {"refractive_index_at_long_wavelengths": 1.92, "electronic_permittivity": 3.67, "refractive_index_at_589_nm": 1.97, "refractive_index_at_589_nm_by_polarisation": {"along b": 1.78, "nearly perpendicular to the ab plane": 2.05, "at 4° from a": 2.08}, "birefringence_at_long_wavelengths": 0.269, "birefringence_at_589_nm": 0.303, "abbe_number": 20, "onset_of_direct_absorption_at_1_per_μm_eV": 3.9, "onset_above_band_gap_eV": 0.22, "onset_of_direct_absorption_at_10_per_μm_eV": 4.12, "direct_absorption_at_589_nm_per_μm": 0, "efficiency_of_an_ideal_solar_cell_0.5_μm_thick_by_direct_absorption_percent": 0.1}, "ground_state": {"method": "r²SCAN+rVV10", "program": "dft", "energy_above_hull_meV_per_atom": 189, "magnetic_order": "none"}, "notes_on_the_results": {"notes": ["Every transition is moved up by 0.83 eV, which makes the least direct gap 3.85 eV, as in HSE06. The band gap in HSE06 is 3.67 eV, and without phonons nothing is absorbed between the two.", "The transition across r²SCAN+rVV10's least direct gap, at the zone-boundary point k = (0.5, 0.5, 0), is weak: its Kane energy 2|p|²/m is 0.06 eV, as a mean over polarisations. The first transition at that point whose mean Kane energy is 1 eV or more lies 2.48 eV higher.", "Some polarisation reaches 1 per μm at 3.85 eV, and at 3.97 eV all of them do, a spread of 0.12 eV. The first polarisation lies at 48° from c and the last along a, 62° apart.", "Up to 11 eV, the mean ε₂, smoothed by 0.1 eV, has peaks of 3.8 at 4.3 eV, 4.1 at 6.4 eV, 4.8 at 8.9 eV and 5.5 at 10.0 eV.", "The remaining notes are on the crystal's structure and ground state.", "Its volume ends 6% smaller than in the measured structure from which it began. The calculation leaves out thermal and zero-point expansion."]}, "run_times": {"this_property": ["HSE06 single point with band energies (34 atoms, 36 k-points, bands at 4 k-points): 49 s on 16 vCPUs (Intel Xeon).", "r²SCAN+rVV10 single point with independent-particle optics (34 atoms, 60 k-points, 155 bands, k·p interpolation between the k-points): 43 s on 16 vCPUs (Intel Xeon).", "r²SCAN+rVV10 single point with independent-particle optics (34 atoms, 60 k-points, 1 k-point for the optics, 52 empty bands): 30 s on 16 vCPUs (AMD EPYC).", "Together these used 33 vCPU-minutes."]}}